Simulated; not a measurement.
{"formula": "Hf2Co5AlB2", "space_group": "P4/mbm", "property": "electric field gradients and quadrupole couplings", "method": {"name": "r²SCAN", "program": "dft", "known_error": "In our tests on 74 crystals, none a known magnet or with a U, 83 quadrupole couplings lay typically 10% from the measured ones, but small ones can be far off, and in four salts with nearly degenerate d orbitals Fe's Mössbauer splittings were mostly 1.6 to 3 times too large."}, "notes": ["The gradients are for atoms at rest. Vzz is the tensor's principal value of largest size. A coupling is the size of eQVzz/h, for the isotope's tabulated quadrupole moment Q (Stone, IAEA, INDC(NDS)-0833, 2021). A site's number counts its element's sites in the structure's order.", "Spin–orbit coupling is left out, which can move the gradients at and beside Hf. In our tests it moved some heavy elements' by next to nothing, and Bi's in Bi₂Se₃ by over half.", "At Hf, Co1, Co2 and B, a coarser mesh of k-points may change the gradient by up to a quarter, or by 0.04 × 10²¹ V/m² where it is small.", "The gradients are those of the magnetic state, whose order, uneven filling of the orbitals or slight distortion can give a site a gradient or an asymmetry that the structure's symmetry forbids. Where it makes a site's atoms differ, the largest is given. An NQR line leaves out the hyperfine field of that order, which would split it.", "The remaining notes are on the crystal's structure and ground state.", "r²SCAN can give a metal moments that are too large, or that the real one lacks, and can choose the wrong order."], "structure": {"cell": {"a": 8.674, "c": 3.002}, "sites": [["Hf", "4g", 0.1771, 0.6771, 0], ["Co", "2c", 0, 0.5, 0.5], ["Co", "8j", 0.0681, 0.2233, 0.5], ["Al", "2a", 0, 0, 0], ["B", "4g", 0.3816, 0.8816, 0]], "relaxed_in": "r²SCAN", "starting_structure": "a calculated one from the Alexandria database"}, "values": {"sites": {"Hf": {"Vzz_1e21_V_per_m2": -10.4, "asymmetry": 0.07, "isotope": "177Hf", "quadrupole_coupling_size_MHz": 847, "highest_NQR_line_MHz": 181}, "Co1": {"Vzz_1e21_V_per_m2": 2.49, "asymmetry": 0.77, "isotope": "59Co", "quadrupole_coupling_size_MHz": 25.3, "highest_NQR_line_MHz": 5.07}, "Co2": {"Vzz_1e21_V_per_m2": 3.39, "asymmetry": 0.31, "isotope": "59Co", "quadrupole_coupling_size_MHz": 34.4, "highest_NQR_line_MHz": 7.3}, "Al": {"Vzz_1e21_V_per_m2": 0.89, "asymmetry": 0.0, "Vzz_axis": "along c", "isotope": "27Al", "quadrupole_coupling_size_MHz": 3.17, "highest_NQR_line_MHz": 0.95}, "B": {"Vzz_1e21_V_per_m2": -0.22, "asymmetry": 0.55, "isotope": "11B", "quadrupole_coupling_size_MHz": 0.219, "highest_NQR_line_MHz": 0.115}}}, "ground_state": {"method": "r²SCAN", "program": "dft", "energy_above_hull_meV_per_atom": 0, "magnetic_order": "ferromagnetic"}, "notes_on_the_results": {"notes": ["By Löwdin's projections, Al's p orbital along the axis of Vzz holds 0.78 electrons, and the two across it 0.90 each on average. These counts move charge from anions to cations, so they compare only between sites with like neighbours, and to about 0.03 electron. In our tests an imbalance of under 0.2 electron followed the gradient poorly."]}, "run_times": {"this_property": ["r²SCAN single point with electric field gradients, 2 runs (20 atoms, spin-polarised): 82 s (832 k-points) and 2.0 min (400 k-points) on 16 vCPUs (AMD EPYC).", "r²SCAN single point (20 atoms, 400 k-points, spin-polarised): 2.5 min on 16 vCPUs (Intel Xeon).", "Together these used 95 vCPU-minutes."]}}